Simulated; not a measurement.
{"formula": "Ba6AgP", "space_group": "P-31c", "property": "magnetic ground state among collinear orders", "method": {"name": "r²SCAN", "program": "dft", "known_error": "On metals with no moment on V to Ni or in an f shell in our tests, it told rightly whether a magnet has a net moment or is an antiferromagnet in 4 of 7, gave moments to 7 of 18 that have no magnetic order, and made weak magnets' moments several times too large. Its competing phases and elements may have used any of our builds. Put on one zero, their energies agreed within 0.13 meV per atom in nine of ten, but about one magnetic run in fifty ended in another state."}, "notes": ["The moments are spins alone, and a site's is that within a sphere whose radius is about 0.4 of its atom's shortest bond.", "The polarisation is averaged over about 0.1 eV.", "r²SCAN can give a metal moments that are too large, or that the real one lacks, and can choose the wrong order."], "caution": "Some of these results are doubtful; see the notes after them.", "values": {"magnetic_order": "ferrimagnetic", "kind_of_order_is_decided_in_this_method": true, "net_moment_μB_per_formula_unit": 0.0, "site_moments_μB": {"Ag": 0.08}, "spin_polarisation_at_fermi_level_percent": 68, "list_of_orders": [{"order": "weak moments", "energy_meV_per_magnetic_atom": 0}, {"order": "no moments", "energy_meV_per_magnetic_atom": 167}]}, "structure": {"cell": {"a": 8.071, "c": 15.467}, "sites": [["Ba", "12i", 0.0014, 0.3183, 0.6219], ["Ag", "2c", "1/3", "2/3", 0.25], ["P", "2b", 0, 0, 0]], "relaxed_in": "r²SCAN", "starting_structure": "a calculated one from the Alexandria database"}, "ground_state": {"method": "r²SCAN", "program": "dft", "energy_above_hull_meV_per_atom": null}, "notes_on_the_results": {"notes": ["By their coarse meshes of k-points, the list's energies can be several meV off.", "The sites' moments are cancelled by an opposed spin that is spread over the other atoms and between them.", "This is the lowest state found from two collinear starts. The list's distances and energies, per Ag, are from rougher runs with fewer k-points, on the structure relaxed from parallel spins. With the two compared states relaxed and with the full k-points, the best other state whose large spins aren't parallel, which has no moments, lies 157 meV per Ag higher."]}}